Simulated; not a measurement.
{"formula": "ZrFeAl3", "space_group": "Pnma", "property": "electric field gradients and quadrupole couplings", "method": {"name": "r²SCAN", "program": "dft", "known_error": "In our tests on 74 crystals, none a known magnet or with a U, 83 quadrupole couplings lay typically 10% from the measured ones, but small ones can be far off, and in four salts with nearly degenerate d orbitals Fe's Mössbauer splittings were mostly 1.6 to 3 times too large."}, "notes": ["The gradients are for atoms at rest. Vzz is the tensor's principal value of largest size. A coupling is the size of eQVzz/h, for the isotope's tabulated quadrupole moment Q (Stone, IAEA, INDC(NDS)-0833, 2021). A site's number counts its element's sites in the structure's order.", "The gradients are those of the magnetic state, whose order, uneven filling of the orbitals or slight distortion can give a site a gradient or an asymmetry that the structure's symmetry forbids. Where it makes a site's atoms differ, the largest is given. An NQR line leaves out the hyperfine field of that order, which would split it.", "The remaining notes are on the crystal's structure and ground state.", "r²SCAN puts the magnetic metals Cr, Fe and Co too low in energy beside many of their compounds, so one that has been made can seem unstable, most of all where that element is among its competing phases.", "r²SCAN can give a metal moments that are too large, or that the real one lacks, and can choose the wrong order."], "caution": "Some of these results are doubtful; see the notes after them.", "values": {"sites": {"Zr": {"Vzz_1e21_V_per_m2": 7.46, "asymmetry": 0.06, "isotope": "91Zr", "quadrupole_coupling_size_MHz": 31.8, "highest_NQR_line_MHz": 9.52}, "Fe": {"Vzz_1e21_V_per_m2": 0.82, "asymmetry": 0.19}, "Al1": {"Vzz_1e21_V_per_m2": 1.97, "asymmetry": 0.97, "Vzz_axis": "at 50° to its shortest bond (to Fe)", "isotope": "27Al", "quadrupole_coupling_size_MHz": 6.99, "highest_NQR_line_MHz": 1.86}, "Al2": {"Vzz_1e21_V_per_m2": 3.27, "asymmetry": 0.03, "Vzz_axis": "at 87° to its shortest bond (to Fe)", "isotope": "27Al", "quadrupole_coupling_size_MHz": 11.6, "highest_NQR_line_MHz": 3.48}, "Al3": {"Vzz_1e21_V_per_m2": -4.3, "asymmetry": 0.29, "Vzz_axis": "towards a neighbouring Fe", "isotope": "27Al", "quadrupole_coupling_size_MHz": 15.2, "highest_NQR_line_MHz": 4.49}}}, "structure": {"cell": {"a": 8.164, "b": 3.893, "c": 10.323}, "sites": [["Zr", "4c", 0.2027, 0.25, 0.0129], ["Fe", "4c", 0.1319, 0.25, 0.3605], ["Al", "4c", 0.0452, 0.25, 0.5856], ["Al", "4c", 0.3362, 0.25, 0.7204], ["Al", "4c", 0.4095, 0.25, 0.2936]], "relaxed_in": "r²SCAN", "starting_structure": "a guess, made by putting other elements into a known structure and scaling its cell"}, "ground_state": {"method": "r²SCAN", "program": "dft", "energy_above_hull_meV_per_atom": 144, "magnetic_order": "antiferromagnetic"}, "notes_on_the_results": {"notes": ["By Löwdin's projections, Al1's p orbital along the axis of Vzz holds 0.72 electrons, and the two across it 0.83 each on average; Al2's p orbital along the axis of Vzz holds 0.67 electrons, and the two across it 0.83 each on average; Al3's p orbital along the axis of Vzz holds 0.90 electrons, and the two across it 0.71 each on average. These counts move charge from anions to cations, so they compare only between sites with like neighbours, and to about 0.03 electron. In our tests an imbalance of under 0.2 electron followed the gradient poorly.", "At Zr and Fe, a coarser mesh of k-points may change the gradient by up to a quarter, or by 0.04 × 10²¹ V/m² where it is small.", "Where the asymmetry is near 1, Vzz's sign and axis say little."]}, "run_times": {"this_property": ["r²SCAN single point with electric field gradients, 2 runs (40 atoms, spin-polarised): 67 s (90 k-points) and 1.8 min (160 k-points) on 16 vCPUs (AMD EPYC).", "r²SCAN single point (40 atoms, 144 k-points, spin-polarised): 87 s on 16 vCPUs (AMD EPYC).", "Together these used 70 vCPU-minutes."]}}